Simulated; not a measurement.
{"what": "Modifying a surface, as before an etch: added HF, on AlN(0001), with three F for every four top Al atoms", "coverage": "8 HF molecules in the cell, which is 8.0 per nm², or 2/3 for each (1×1) cell of the unreconstructed face", "series": "The coverage changes, through 1, 2, 4, 6 and 8 in the cell.", "method": "Plane-wave PAW DFT in our DFT code, with a smooth cutoff centred on 570 eV, a Γ-centred 2×2 mesh, a dipole correction, and Gaussian smearing of 0.02 eV, extrapolated to zero. Slabs and gases were relaxed in r²SCAN+rVV10. RPBE, rev-vdW-DF2 and HSE06 are single points on the r²SCAN+rVV10 structures and lattice, and of those only rev-vdW-DF2 has dispersion. The cell keeps the untreated lattice, so a modified layer can be strained. Energies have no zero-point, thermal or spin–orbit terms, and none is a barrier. Each slab's energy had a search for lower electronic states, spin-polarised ones included (a lighter one in HSE06). Each gas is the lowest of a few shapes, in each functional's own lowest spin, which needn't be the measured ground state.", "starting_surface": "Al₄₈F₉H₉N₄₈, over 100.1 Å². The slab was cut from the bulk crystal, with 4 bilayers, and H on three in four of the back's N atoms, which fills its bands. The lowest 2 bilayers and those H are held. The top's arrangement is the lowest in DFT of several that annealing with the learned potential PET-MAD-S proposed. The slab is undoped, so the field of the crystal's spontaneous polarisation isn't screened by carriers. Its lowest empty level lies at its back, which narrows its gap and can take an adsorbate's electron. In the pattern that was calculated for this cell, two F in three lean into uneven bridges.", "search": "Basin hopping with short anneals, on the learned potentials PET-MAD-XS and PET-MAD-S (1.6), which have no spin, tried 13,194 structures, with the added atoms on the surface, in its bonds and beneath it. From the lowest, 400 more were tried on another learned potential. The lowest structures on like materials and at a neighbouring coverage (after a further search) were also tried here, first on a learned potential. The structure shown was missed by this coverage's own search, and found by a further search from a neighbouring coverage's lowest. The surface's own atoms could move, but none was added or lost. A structure didn't count if a molecule had come off (but for a hydride that hydrogen bonds hold), if two like added atoms had bonded, if one lay among the held atoms, or if it stood over 6 Å above the starting top. DFT calculated 27 of them and relaxed 25, with PET-MAD-S choosing the optimiser's steps. The lowest in this cell needn't be the real surface's form, nor one that it can reach.", "known_errors": "This surface's values haven't been checked against measurements. On elemental metals, r²SCAN+rVV10 overbound 14 measured adatoms by a mean 12% of their bonds (0.41 eV), and RPBE erred by 5%. Against nine measured enthalpies of reactions among main-group gases, the bare electronic energies were off by a mean 2% (0.16 eV) in r²SCAN+rVV10, 8% in RPBE, 5% in rev-vdW-DF2 and 2% in HSE06. Against four of tungsten's fluorides, which also lack spin–orbit coupling, r²SCAN+rVV10 overbound by a mean 7% (0.9 eV). Removal energies haven't been checked against measurements, and aren't etch rates. They can jump by several eV between coverages, with how well the hole heals. Of about 1,600 whose remaining atoms another calculation also reached, a fifth were over 10% lower with the rest in its lowest known form. RPBE's removal energies can be far below the others'. In one test each on Si, TiN and HfO₂, relaxing the slabs in RPBE at its own volume raised them by 1, 5 and 19% (up to 0.65 eV), which closed under a fifth of that difference. A second search, twice as hard and from another seed, ended over 0.05 eV a cell above or below the first in 3 of 78 plain overlayers, and in 33 of 76 rebuilt layers. Those 33 differed by a median 3% of the mean reaction energy (0.04 eV), and four by over 10%. On the same structures and one k-point, VASP differed from our DFT code by a mean 0.7% in both 173 reaction energies (0.01 eV) and 100 removal energies (0.03 eV). Lower structures can still have been missed. A rebuilt layer's shift of levels depends on the structure that its search ended in, which all the methods share. In 76 such layers a second search moved it by a mean 22% (0.24 eV) in r²SCAN+rVV10, and by up to 2 eV, with a change of sign. It moved 78 plain overlayers' shifts by a mean 4%, and seven of those by 0.05 to 0.5 eV.", "lowest_structure_in_r²SCAN+rVV10": "Back bonds broken in the cell: 11 (3 of them to the starting surface's bridging OH, NHₓ or F). Added atoms that lie beneath a neighbour, other than H on N, O or a halogen: 3. Atoms other than H, N, O, S and halogens that lie over 1.2 Å from the starting places that they best match: 2 Al (up to 5.4 Å; 2 lifted by over 1.5 Å, and at most 3.0). Still whole: 0 of the 8 HF. New bonds among the surface's own atoms: 1 Al–F. Formed, and still on the surface: 1 NH₄⁺.", "reaction_energies_eV (negative is downhill)": [{"reaction": "HF(g) → HF(surface, split or whole)", "mean_from_the_starting_surface": {"r²SCAN+rVV10": -2.18, "RPBE": -1.61, "rev-vdW-DF2": -1.94, "HSE06": -1.93}, "methods_on_its_sign": "they agree", "mean_from_6_to_8_in_the_cell": {"r²SCAN+rVV10": -1.86, "RPBE": -1.23, "rev-vdW-DF2": -1.68, "HSE06": -1.54}}], "taking_off_an_atom": {"about": "The energy to take one atom of the surface into the gas, alone or with ligands from within 5 Å. PET-MAD-S ranked up to 12 unlike atoms that have enough within that reach, mostly with only their own and the nearest others, and DFT relaxed what the easiest of those left behind. That had no further search, so each value is an upper bound on its reaction's energy in this cell. A lone atom was taken from a modified site. Bonds and moves are net changes, since a like atom can drop into the hole. Only these products were tried.", "from_this_surface": [{"leaves_as": "AlF₃(g)", "its_unpaired_electrons_in_r²SCAN+rVV10": 0, "energy_eV": {"r²SCAN+rVV10": 3.15, "RPBE": 1.58, "rev-vdW-DF2": 2.62, "HSE06": 2.4}, "methods_on_the_sign": "they agree", "bonds_cut": {"Al–F": 6}, "net_bonds_gained_by_the_rest": {"Al–F": -1}, "its_ligands": "It had 3 of its 3 ligands, but by the net change it left 1 of those behind, and took 1 from other atoms.", "atoms_tried": 2, "largest_move_of_the_rest_Å": 1.37}, {"leaves_as": "NH₃(g)", "its_unpaired_electrons_in_r²SCAN+rVV10": 0, "energy_eV": {"r²SCAN+rVV10": 2.09, "RPBE": 1.74, "rev-vdW-DF2": 2.03, "HSE06": 1.9}, "methods_on_the_sign": "they agree", "bonds_cut": {"N–H": 1}, "net_bonds_gained_by_the_rest": {"F–H": 1}, "its_ligands": "It had 3 of its 3 ligands already.", "atoms_tried": 1, "largest_move_of_the_rest_Å": 1.52}]}, "the_modified_layer": {"about": "All in r²SCAN+rVV10, as means over each group. For the surface's own atoms, two numbers are the values before and after the modification. Bonds are judged by distance. A back bond joins two of the starting surface's atoms, other than H and terminal groups, and counts as broken once it's 25% longer or another atom has gone into it. ICOHP (more negative for a stronger covalent bond, and not a bond energy) and the bond order ICOBI come from our DFT code's own, still provisional projection, and compare only between bonds of the same elements. Bader's charges are left out where their basins are in doubt. Löwdin's depend on the projection, and show only trends. The starting surface already has atoms like the added ones, so which count as added, here and in the structure, goes only by matching their places, and differs from the net change. That also counts any contact that has only slipped across our limit for a bond, with hardly a move.", "added_atoms": [{"atoms": "3 F, bonded to 2 Al, with at least one of those over 0.6 Å above it", "height_over_those_Å": 0.27, "Bader_charge_e": -0.91, "Löwdin_charge_e": -0.47, "F–Al": {"length_Å": 1.852, "range_Å": [1.74, 2.04], "ICOHP_eV": -4.99, "ICOBI": 0.37}}, {"atoms": "3 F, bonded to 2 Al", "height_over_those_Å": 0.91, "Bader_charge_e": -0.9, "Löwdin_charge_e": -0.48, "F–Al": {"length_Å": 1.88, "range_Å": [1.7, 2.01], "ICOHP_eV": -4.61, "ICOBI": 0.35}}, {"atoms": "2 F, bonded to 1 Al", "height_over_those_Å": 1.06, "Bader_charge_e": -0.87, "Löwdin_charge_e": -0.55, "F–Al": {"length_Å": 1.649, "ICOHP_eV": -7.6, "ICOBI": 0.63}}, {"atoms": "8 H, bonded to 1 N", "height_over_those_Å": 0.2, "Bader_charge_e": 0.43, "Löwdin_charge_e": 0.34, "H–N": {"length_Å": 1.024, "ICOHP_eV": -9.03, "ICOBI": 0.83}}], "net_change_in_the_count_of_F_atoms, by_their_bonds_to_atoms_other_than_H": {"F with 1": 3, "F with 2": 4, "F with 3": 1}, "lowest_and_highest_added_atom_over_the_starting_top_Å": [-2.59, 2.99], "mean_distance_to_the_nearest_like_added_atom_Å": {"H": 1.71, "F": 2.64}, "the_surface's_atoms": [{"atoms": "4 Al, bonded to 1 F of the added atoms", "rise_Å": 0.05, "Bader_charge_e": [2.52, 2.54], "change_of_Löwdin_charge_e": 0.01, "back_bonds_an_atom": {"before": 4.0, "kept": 3.5, "broken": 0.5, "new": {"F": 0.2}}, "kept_back_bonds": {"to": "F, N", "length_Å": [1.877, 1.941], "ICOHP_eV": [-5.59, -5.09], "ICOBI": [0.579, 0.534]}}, {"atoms": "2 Al, bonded to 2 F of the added atoms", "rise_Å": 0.17, "Bader_charge_e": [2.52, 2.59], "change_of_Löwdin_charge_e": 0.08, "back_bonds_an_atom": {"before": 4.0, "kept": 3.5, "broken": 0.5}, "kept_back_bonds": {"to": "F, N", "length_Å": [1.977, 1.932], "ICOHP_eV": [-4.65, -4.92], "ICOBI": [0.496, 0.463]}}, {"atoms": "1 lifted Al, bonded to 2 F of the added atoms", "rise_Å": 3.02, "Bader_charge_e": [2.53, 2.63], "change_of_Löwdin_charge_e": 0.41, "back_bonds_an_atom": {"before": 4.0, "kept": 1.0, "broken": 3.0}, "kept_back_bonds": {"to": "F", "length_Å": [1.837, 1.74], "ICOHP_eV": [-5.15, -5.58], "ICOBI": [0.401, 0.418]}}, {"atoms": "1 lifted Al, bonded to 4 F of the added atoms", "rise_Å": 2.87, "Bader_charge_e": [2.52, 2.65], "change_of_Löwdin_charge_e": 0.32, "back_bonds_an_atom": {"before": 3.0, "kept": 0.0, "broken": 3.0}}, {"atoms": "4 N, bonded to 1 H of the added atoms", "rise_Å": 0.03, "Bader_charge_e": [-2.47, -2.02], "change_of_Löwdin_charge_e": 0.11, "back_bonds_an_atom": {"before": 4.0, "kept": 3.0, "broken": 1.0}, "kept_back_bonds": {"to": "Al", "length_Å": [1.886, 1.906], "ICOHP_eV": [-5.69, -5.49], "ICOBI": [0.61, 0.577]}}, {"atoms": "1 lifted N, bonded to 4 H of the added atoms", "rise_Å": 4.36, "Bader_charge_e": [-2.46, -1.1], "change_of_Löwdin_charge_e": 0.49, "back_bonds_an_atom": {"before": 4.0, "kept": 0.0, "broken": 4.0}}], "broken_back_bonds_in_the_cell": 11, "held_by_hydrogen_bonds_alone": {"NH₄⁺": 1}}, "levels_eV": {"about": "The edges are the highest filled and lowest empty levels on the mesh, from the vacuum over the top face. The whole slab's are often states of its untreated back, so the upper half's take only levels with a third or more of their weight above about the starting slab's middle, and can jump by 1 eV or more as a level crosses that share. They are a thin slab's, which may be surface states, and aren't the bulk's ionisation energy or electron affinity.", "edges": {"r²SCAN+rVV10": {"before": {"whole_slab": [-8.36, -4.85], "upper_half": [-8.36, -3.7]}, "after": {"whole_slab": [-7.36, -4.13], "upper_half": [-7.36, "none near the gap"]}}, "HSE06": {"before": {"whole_slab": [-9.02, -5.02], "upper_half": [-9.02, -3.43]}, "after": {"whole_slab": [-8.05, -4.32], "upper_half": [-8.05, "none near the gap"]}}}, "rise_of_the_vacuum_level_over_the_held_atoms'_potential": {"r²SCAN+rVV10": -0.71, "RPBE": -0.73, "rev-vdW-DF2": -0.75, "HSE06": -0.7}}, "other_structures": {"others_that_r²SCAN+rVV10_relaxed_to_within_0.01_to_0.2_eV_a_cell": 3, "some_with_other_sites_or_bonds (which needn't be the next lowest)": [{"r²SCAN+rVV10_energy_above_this_one_eV_a_cell": 0.99, "added_atoms": "7 H bonded to 1 N; 3 F bonded to 1 Al; 2 F bonded to 2 Al; 1 F bonded to 1 Al, with at least one of those over 0.6 Å above it; 1 F bonded to 2 Al, with at least one of those over 0.6 Å above it; 1 F bonded to 3 Al; 1 H bonded to 1 Al and 1 N. Broken bonds of the surface's own: 9. New ones: 2."}, {"r²SCAN+rVV10_energy_above_this_one_eV_a_cell": 1.28, "added_atoms": "8 H bonded to 1 N; 4 F bonded to 1 Al; 3 F bonded to 2 Al; 1 F bonded to 2 Al, with at least one of those over 0.6 Å above it. Broken bonds of the surface's own: 12. New ones: 2."}, {"r²SCAN+rVV10_energy_above_this_one_eV_a_cell": 1.35, "added_atoms": "8 H bonded to 1 N; 4 F bonded to 1 Al; 2 F bonded to 2 Al; 2 F bonded to 2 Al, with at least one of those over 0.6 Å above it. Broken bonds of the surface's own: 13. New ones: 3."}]}, "structure": {"about": "Relaxed in r²SCAN+rVV10, in Cartesian Å, and without its 57 deepest atoms.", "cell": [[10.752, 0.0, 0.0], [-5.376, 9.311, 0.0], [0.0, 0.0, 30.0]], "added": ["H 2.55 5.56 15.80", "F 0.67 7.52 15.15", "F 1.64 1.23 15.02", "H 3.26 4.26 14.93", "H 3.85 5.81 14.78", "F 4.10 0.14 14.67", "H 2.37 5.49 14.14", "F 2.18 2.83 12.87", "F 2.28 0.25 12.77", "F 3.03 7.98 12.33", "F 8.30 1.42 12.27", "H 6.75 3.98 10.89", "H 0.11 4.69 10.89", "H -1.49 5.43 10.86", "H 6.70 2.23 10.86", "F 9.02 2.95 10.21"], "others": ["N 3.00 5.28 14.93", "F 3.76 2.76 14.91", "Al -0.07 8.45 14.02", "Al 2.93 1.56 14.02", "F 0.99 9.28 12.98", "F 1.46 6.00 12.78", "F -3.56 6.28 12.78", "F -0.94 7.62 12.76", "F 4.42 4.77 12.75", "F 4.36 1.60 12.73", "F 5.18 9.29 12.29", "F -0.22 2.86 12.20", "Al 9.87 1.47 11.31", "Al 7.36 0.05 11.30", "Al 1.65 3.04 11.19", "Al 1.86 6.30 11.15", "Al 7.10 6.28 11.12", "Al 1.72 0.01 11.11", "Al 4.41 7.94 11.09", "Al 4.41 4.67 11.07", "Al 4.40 1.56 10.99", "Al -0.87 7.79 10.96", "N 0.92 7.81 10.52", "N 6.20 1.43 10.49", "N 6.24 7.77 10.48", "N 3.52 3.12 10.47", "N 1.04 4.68 10.47", "N 3.62 6.26 10.47", "N 6.22 4.74 10.46", "N -1.82 9.29 10.45", "N -1.87 6.28 10.44", "N 0.90 1.52 10.42", "N 8.96 0.09 10.30", "Al 0.93 7.78 8.62", "Al 3.56 3.11 8.59", "Al 3.59 6.23 8.59", "Al 6.28 1.53 8.59", "Al 0.90 1.55 8.58", "Al 6.25 7.77 8.58", "Al 0.91 4.66 8.58", "Al 6.27 4.65 8.57", "Al -1.81 9.31 8.56", "Al -1.80 6.20 8.54", "Al 8.96 0.02 8.51", "Al 8.97 3.08 8.47", "N -0.89 4.65 7.98", "N 7.17 3.10 7.98", "N -0.89 7.75 7.97", "N 4.48 1.55 7.97", "N 1.79 6.22 7.96", "N 4.48 4.66 7.96", "N 7.16 6.20 7.95", "N 1.78 3.11 7.94", "N -3.59 9.30 7.94", "N 4.48 7.76 7.93", "N 1.78 9.31 7.93", "N -0.88 1.56 7.91"]}, "beyond_DFT": {"method": "The RPA is exact exchange and the random-phase approximation's correlation on PBEsol's orbitals, in our DFT code, as single points without spin on the r²SCAN+rVV10 structures, and rSE adds renormalised single excitations. The slabs have one shifted k-point, or 2×2 where that needed a large correction, and 10 Å or more of vacuum, and the response a cutoff of 200 eV, with our DFT code's own corrections for the mesh and that cutoff. A 2×2 mesh moved three such energies by at most 2%, and six with large corrections by 1 to 22% (about 0.02 eV at most). 400 eV moved three on Si(100) by about 1%. These values haven't been checked against measurements.", "k_mesh": "1×1", "reaction": "HF(g) → HF(surface, split or whole)", "mean_from_the_starting_surface_eV": {"RPA": -2.02, "RPA+rSE": -2.1}}, "run_times": ["r²SCAN+rVV10 relaxation of the starting surface in our DFT code, with other functionals' single points (114 atoms): 636 s on 16 vCPUs (Intel Xeon).", "r²SCAN+rVV10 relaxations of a gas in our DFT code, with other functionals' single points, 3 runs (2 to 4 atoms): 56 to 1,851 s each on 8 vCPUs (AMD EPYC).", "r²SCAN+rVV10 relaxations with the treatment undone, in our DFT code (114 atoms): 113 s on 16 vCPUs (Intel Xeon 6975P-C).", "HSE06 single points in our DFT code, from r²SCAN+rVV10's states, 2 runs (114 to 130 atoms): 40 to 94 s each on one H100.", "basin hopping on the learned potentials PET-MAD-XS and PET-MAD-S (1.6), 5 runs (130 atoms): 3,735 to 6,803 s each on 16 vCPUs (AMD EPYC, Intel Xeon).", "random changes to structures, with no calculation, 2 runs: 11 s each on 4 vCPUs (AMD EPYC).", "relaxations with a learned potential, and not DFT, 7 runs (130 atoms): 3 to 35 s each on one shared H100.", "r²SCAN+rVV10 relaxations of a coverage's candidates in our DFT code, with other functionals' single points, 4 runs (130 atoms): 612 to 2,007 s each on 16 vCPUs (AMD EPYC, AMD EPYC 9755, Intel Xeon Platinum 8259CL).", "r²SCAN+rVV10 relaxations of the surfaces that products leave behind, in our DFT code, with other functionals' single points (126 atoms): 1,021 s on 16 vCPUs (Intel Xeon 6975P-C).", "the RPA on PBEsol's orbitals, in our DFT code, 2 runs (114 to 130 atoms): 42 to 48 s each on one H100.", "the RPA on PBEsol's orbitals, in our DFT code (2 atoms): 10 s on one H200."]}